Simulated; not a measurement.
{"film": "amorphous In–Sc oxide (In:Sc = 5:1)", "defect": "one added H", "series": "Added H atoms in amorphous In–Sc oxide (In:Sc = 5:1), from site to site", "method": "Plane-wave PAW DFT in our DFT code, at the one k-point (¼, ¼, ¼) and at the film's own fixed lattice. r²SCAN found the structures, with the middle of a smooth cutoff at 330 eV in the searches and then at 540 eV. HSE06, DD-PBE0 and HISS are single points at those structures, at 510 eV. DD-PBE0 has 1/ε∞ = 0.246 of exact exchange, by the film's calculated ε∞, and HISS is a double range-separated hybrid. An even number of electrons was relaxed without spin, and then tested for a lower magnetic state in r²SCAN, but in the hybrids only at saddles with a narrow gap. \"HSE06, relaxed\" is no single point, but has each structure converged again in HSE06. At each charge DFT relaxed starting structures about the site, and for a full shell that stayed there a learned potential proposed more. The lowest form at the site was taken, which needn't be the lowest in the cell. Where hops were searched, it then settled, step by step, into any lower minimum that it reaches with its electrons kept, either over less than 0.2 eV or, if that minimum is no hop away, by a way no higher than its lowest hop. Values are for the settled form unless they say otherwise. H was searched throughout one sphere, of radius 3.5 Å about an O, so its forms lie at different places. At +1 it's a hydroxyl. At −1 it was searched as H⁻ on metal, and separately as a hydroxyl beside two electrons that metals trap within 4.2 Å of the H, and a level takes the lower of those in each method unless it says otherwise. That second search mostly began by drawing two metals together as the O between them made way, or by making room for a lone pair on any Sn, Sb or Ge. It had no learned potential, hops or settling, so how fast its form arises is unknown, and charge 0 wasn't started from it. A hop moves an O or H by over 1.5 Å to another site, or changes what an H is bonded to. It keeps any trapped electrons at every minimum and saddle on its way, and in r²SCAN has a barrier back of at least 0.15 eV. Its barrier is r²SCAN's highest saddle over the start, with no zero-point energy or correction for images. Where it has several, those within 0.1 eV of that one were tested too, and some lower ones, as where its prefactor is large. Its rate adds the waiting time over any of them that lengthens the wait by a quarter or more in some method. An untested one may still be the slowest. A rate is along that one way, and counts no time in any minimum but the start. A hop's end may fall further. A single hop may be undone, so these aren't the activation energies of diffusion. Climbing-image nudged elastic bands (NEBs) ran towards the likeliest neighbouring minima. A saddle was sought at each hump, and any that converged was relaxed down both sides, until saddles, or NEBs with no hump, joined the two ends, or a few rounds had run. The lowest hops found are given, with each sort of end in turn. Rates are from harmonic transition-state theory with quantum modes and no thermal expansion, times Skodje and Truhlar's tunnelling factor for a parabolic barrier. A prefactor is one saddle's rate divided by exp(−barrier/kT), so it includes the zero-point energy, which the barrier leaves out. Every method's rate has r²SCAN's prefactor, in which any other mode within 15 cm⁻¹ of zero counts as 15. The modes are the whole cell's, at the lower cutoff. Structures and charges are r²SCAN's. A metal counts as bonded to O and to H within 2.65 and 2.45 Å for In and 2.7 and 2.5 Å for Sc. A bond to O is broken or made if it passes that by 0.15 Å on both sides. Coordinates are in Å from the O, the vacant site, the H or the middle of two H.", "film's_making": "The film is modelled by 6 cubic and periodic cells of 150 atoms, with no surface and no hydrogen of their own. They're fully oxidised (In at +3, Sc at +3), so no cation dopes them, and they have no carriers. A learned potential cooled each from a melt, at 30 K/ps from 1,900 to 700 K, at no pressure. Its cations began mixed at random, and cells so small can't show whether they would separate. 2 more of this film's cells were dropped for beginning to crystallise. r²SCAN relaxed the cells to zero pressure, though a cube keeps a shear stress, mostly of 1 to 2 GPa, and aged them: it put a vacancy (neutral, and +2) or a proton at each O, or a hydride beside each metal atom, relaxed, undid that and relaxed again, and kept forms that were over 0.04 eV lower with no O–O or metal–metal bond. A wider search can still find lower ones. A sputtered or ALD film isn't made so, and its structure may differ.", "known_errors": "A random sample of defects was repeated, across some tens of amorphous oxides of In or Sn with various other cations. At the same structures, 55 r²SCAN barriers differed in VASP by 0.04 eV (root mean square; 5% of their mean). Against the RPA at the same structures, 227 barriers differed by 14% of their mean in r²SCAN, 8% in HSE06, 7% in DD-PBE0 and 18% in HISS (root mean squares). On average r²SCAN's were 7% lower, and HISS's 7% higher. The following tests are of the same methods in amorphous In–Ga–Zn oxides, and not in this film. At 34 sites r²SCAN's search was repeated with twice the effort and another seed. Of their 50 lowest barriers, 37 stayed within 0.05 eV. The rest moved by a median of 24%, and three several-fold, mostly as the defect began in another form. At the full cutoff and with opposite finite differences, 12 hops' r²SCAN prefactors moved by 0.08 of a decade (root mean square; 20%), but the harmonic approximation itself wasn't tested. Converged again in cells eight times as large, in r²SCAN at the lower cutoff, 61 barriers moved by 0.10 eV (root mean square; 12% of their mean), and most where the defect rearranges the film widely. Nine more had saddles whose filled level lay over r²SCAN's conduction edge or within 0.3 eV of it, and at least four of those ionised. Even with their electrons kept at the defect, the nine fell by 25% on average (17% in HSE06 at those structures), and two by over 75%. ", "lab_check": "Nothing that this method gives for defects in this film has been checked against measurements. Against six measured amorphous oxides with Sn or Mg, HSE06's gaps were on average 31% too narrow, and HISS's and DD-PBE0's 12 and 15% off (root mean squares). What follows is of the same method in oxides of In, Ga and Zn alone. We found no measurement of single hops in a film, or of H⁻'s, so only H⁺'s long-range diffusion was tested. For H⁺ in crystalline In₂O₃, HSE06's diffusivity at 450 °C was 6 times the measured one, within our bar of 30 times, but its activation energy was 44% (0.21 eV) too high, which misses our bar of 25%. In amorphous InGaZnO₄, HSE06's diffusivity (a geometric mean of eight cells) was off from four measured ones by a factor of 12 (from the logarithms' root mean square), within the bar of 30, being about 12 times too low at 100 °C and 19 times too high at 400. Its activation energy was 54% (0.44 eV) over the slope through those four, which misses the bar of 25%, and the other methods' were 46 to 68% over. The search was widened after the first comparison, in which HSE06 had a factor of 14 and 61%. The four are from one study, by way of a later paper's figure, of films rich in H whose ratio we took to be 1:1:1, and don't lie on one line: deuterium's slope up to 200 °C is 0.89 eV, and H's from 300 °C is 1.29. In crystalline ZnO, where we set no bar as measured slopes disagree, HSE06's diffusivity at 300 °C was about 85 times two measured ones, which traps may lower. Models of films' anneals and transistors' drift that were built on like calculations have missed their tests against measurements.", "cell": {"atoms": "In50 Sc10 O90", "side_Å": 12.52, "film's_density_g/cm³": 6.45}, "site": "cell 4, site 95, an O that was chosen at random, apart from its cell's others", "charges": [{"charge": "+1", "start": {"hydrogen_is": "a hydroxyl", "hydrogen": [{"nearest_O_Å": 0.98, "next_O_Å": 1.92, "between_those_O_Å": 2.86, "nearest_O's_metals": "Sc at 2.13 Å (6 O), Sc at 2.14 Å (6 O), In at 2.39 Å (6 O)", "Bader_charge_e": 0.59}]}, "search": "19 relaxations at neighbouring places, 29 NEBs and 42 saddles", "hops": [{"hop": "the proton moves to another O", "saddles_on_the_way": 2, "at_the_highest": "H turns on its O", "H_moves_Å": [3.54], "film's_change": {"furthest_move": "In by 0.64 Å", "move_over_0.5_Å": "1 In", "bonds_broken": "2 In–O", "bonds_made": "2 In–O"}, "saddle": {"its_unstable_mode_moves_most": "H", "hydrogen": [{"nearest_O_Å": 0.967, "next_O_Å": 2.34, "between_those_O_Å": 2.92, "nearest_O's_metals": "In at 2.15 Å (5 O), Sc at 2.30 Å (6 O), In at 2.58 Å (6 O)", "Bader_charge_e": 0.54}], "atoms_within_3.5_Å_of_the_moving_H_xyz": "H 0.00 0.00 0.00; O -0.27 0.66 0.66; In 0.50 -0.74 2.10; In -1.00 0.78 -1.93; O 2.07 -1.05 0.29; O 1.16 0.13 -2.04; O -0.66 -2.27 0.05; In 0.90 -2.03 -1.43; In 2.63 0.78 -0.61; O -2.73 -0.41 -0.83; Sc -0.79 2.87 0.33; O -0.89 -1.43 -2.49; O 0.00 2.62 -1.50; In -2.82 0.74 0.99; O -2.15 -0.78 2.32; O -2.52 2.17 -0.64; O 2.74 1.56 1.30; Sc -2.28 -2.39 -1.15", "imaginary_wavenumber_cm⁻¹": 448}, "end": {"hydrogen_is": "a hydroxyl", "hydrogen": [{"nearest_O_Å": 0.996, "next_O_Å": 1.78, "between_those_O_Å": 2.76, "nearest_O's_metals": "In at 2.12 Å (6 O), Sc at 2.30 Å (6 O), In at 2.62 Å (7 O)", "Bader_charge_e": 0.6}]}, "end_over_the_start_eV": {"r²SCAN": 0.27, "HSE06": 0.31, "DD-PBE0": 0.31, "HISS": 0.4, "HSE06, relaxed": 0.32}, "barrier_eV": {"r²SCAN": 0.76, "HSE06": 0.77, "DD-PBE0": 0.78, "HISS": 0.85, "HSE06, relaxed": 0.79}, "barrier's_range_across_methods": {"eV": 0.09, "percent_of_their_mean": 12}, "zero-point_change_eV": -0.01, "rates": {"100 °C": {"prefactor_THz": 6.3, "log10_of_the_rate_per_second": {"r²SCAN": 2.5, "HSE06": 2.4, "DD-PBE0": 2.3, "HISS": 1.3, "HSE06, relaxed": 2.2}, "range_in_decades": 1.3, "H's_rate_over_D's": 1.4}, "250 °C": {"prefactor_THz": 6.3, "log10_of_the_rate_per_second": {"r²SCAN": 5.5, "HSE06": 5.4, "DD-PBE0": 5.3, "HISS": 4.6, "HSE06, relaxed": 5.2}, "range_in_decades": 0.9, "H's_rate_over_D's": 1.3}, "400 °C": {"prefactor_THz": 6.5, "log10_of_the_rate_per_second": {"r²SCAN": 7.1, "HSE06": 7.0, "DD-PBE0": 7.0, "HISS": 6.4, "HSE06, relaxed": 6.9}, "range_in_decades": 0.7, "H's_rate_over_D's": 1.3}}}, {"hop": "the proton moves to another O", "saddles_on_the_way": 1, "H_moves_Å": [2.47], "film's_change": {"furthest_move": "O by 0.48 Å"}, "saddle": {"its_unstable_mode_moves_most": "H", "hydrogen": [{"nearest_O_Å": 1.169, "next_O_Å": 1.25, "between_those_O_Å": 2.4, "nearest_O's_metals": "In at 2.14 Å (6 O), In at 2.21 Å (5 O), Sc at 2.36 Å (6 O)", "Bader_charge_e": 0.58}], "atoms_within_3.5_Å_of_the_moving_H_xyz": "H 0.00 0.00 0.00; O -0.54 -0.76 0.71; O 0.73 0.54 -0.86; Sc 1.76 -0.94 0.18; In -2.11 0.79 0.80; Sc -0.81 0.56 -2.25; O -0.62 2.16 1.26; O 2.20 0.41 1.54; O -2.57 -0.07 -1.08; O -0.57 -1.56 -2.47; In 1.97 2.32 0.80; In -0.50 -2.25 2.24; O -1.26 2.50 -1.85; In -2.24 -2.25 -1.13; O 1.76 -2.76 -0.84; O 1.77 -2.25 1.87", "imaginary_wavenumber_cm⁻¹": 694}, "end": {"hydrogen_is": "a hydroxyl", "hydrogen": [{"nearest_O_Å": 0.98, "next_O_Å": 2.08, "between_those_O_Å": 2.76, "nearest_O's_metals": "In at 2.15 Å (6 O), In at 2.26 Å (5 O), Sc at 2.32 Å (6 O)", "Bader_charge_e": 0.61}]}, "end_over_the_start_eV": {"r²SCAN": 0.02, "HSE06": 0.03, "DD-PBE0": 0.03, "HISS": 0.05, "HSE06, relaxed": 0.05}, "barrier_eV": {"r²SCAN": 0.8, "HSE06": 0.83, "DD-PBE0": 0.84, "HISS": 0.91, "HSE06, relaxed": 0.84}, "barrier's_range_across_methods": {"eV": 0.11, "percent_of_their_mean": 13}, "zero-point_change_eV": -0.12, "rates": {"100 °C": {"prefactor_THz": 240.0, "log10_of_the_rate_per_second": {"r²SCAN": 3.6, "HSE06": 3.2, "DD-PBE0": 3.1, "HISS": 2.1, "HSE06, relaxed": 3.0}, "range_in_decades": 1.5, "H's_rate_over_D's": 3.8}, "250 °C": {"prefactor_THz": 81.0, "log10_of_the_rate_per_second": {"r²SCAN": 6.2, "HSE06": 5.9, "DD-PBE0": 5.8, "HISS": 5.2, "HSE06, relaxed": 5.8}, "range_in_decades": 1.1, "H's_rate_over_D's": 2.6}, "400 °C": {"prefactor_THz": 46.0, "log10_of_the_rate_per_second": {"r²SCAN": 7.7, "HSE06": 7.5, "DD-PBE0": 7.4, "HISS": 6.9, "HSE06, relaxed": 7.4}, "range_in_decades": 0.8, "H's_rate_over_D's": 2.1}}}, {"hop": "the proton moves to another O", "saddles_on_the_way": 2, "at_the_highest": "H turns on its O", "H_moves_Å": [2.97], "film's_change": {"furthest_move": "O by 0.45 Å"}, "saddle": {"its_unstable_mode_moves_most": "H", "hydrogen": [{"nearest_O_Å": 0.981, "next_O_Å": 1.78, "between_those_O_Å": 2.54, "nearest_O's_metals": "Sc at 2.13 Å (6 O), Sc at 2.23 Å (6 O), In at 2.39 Å (6 O)", "Bader_charge_e": 0.55}], "atoms_within_3.5_Å_of_the_moving_H_xyz": "H 0.00 0.00 0.00; O 0.53 0.79 -0.23; O -0.51 -0.68 1.57; Sc 1.59 -0.60 1.16; Sc -1.11 0.98 -1.57; O -0.76 -1.18 -1.74; O -2.64 0.27 -0.19; In -1.92 0.86 1.76; O 1.53 -2.31 -0.08; In -2.36 -1.91 -0.34; O 3.08 -0.32 -0.60; In 2.31 1.27 -1.75; O 2.02 0.84 2.38; O 0.51 1.81 -2.68; O -0.78 2.52 2.05; O -1.40 2.89 -1.12; Sc 0.20 -3.07 -1.51", "imaginary_wavenumber_cm⁻¹": 456}, "end": {"hydrogen_is": "a hydroxyl", "hydrogen": [{"nearest_O_Å": 1.001, "next_O_Å": 1.69, "between_those_O_Å": 2.59, "nearest_O's_metals": "Sc at 2.17 Å (6 O), In at 2.33 Å (6 O), Sc at 2.34 Å (6 O), In at 2.42 Å (6 O)", "Bader_charge_e": 0.59}]}, "end_over_the_start_eV": {"r²SCAN": 0.57, "HSE06": 0.58, "DD-PBE0": 0.58, "HISS": 0.64, "HSE06, relaxed": 0.6}, "barrier_eV": {"r²SCAN": 0.84, "HSE06": 0.83, "DD-PBE0": 0.83, "HISS": 0.84, "HSE06, relaxed": 0.82}, "barrier's_range_across_methods": {"eV": 0.02, "percent_of_their_mean": 2}, "zero-point_change_eV": -0.02, "rates": {"100 °C": {"prefactor_THz": 23.0, "log10_of_the_rate_per_second": {"r²SCAN": 2.0, "HSE06": 2.1, "DD-PBE0": 2.1, "HISS": 2.0, "HSE06, relaxed": 2.3}, "range_in_decades": 0.3, "H's_rate_over_D's": 1.4}, "250 °C": {"prefactor_THz": 23.0, "log10_of_the_rate_per_second": {"r²SCAN": 5.2, "HSE06": 5.4, "DD-PBE0": 5.3, "HISS": 5.3, "HSE06, relaxed": 5.4}, "range_in_decades": 0.2, "H's_rate_over_D's": 1.3}, "400 °C": {"prefactor_THz": 24.0, "log10_of_the_rate_per_second": {"r²SCAN": 7.1, "HSE06": 7.2, "DD-PBE0": 7.1, "HISS": 7.1, "HSE06, relaxed": 7.2}, "range_in_decades": 0.1, "H's_rate_over_D's": 1.3}}}]}, {"charge": "−1", "start": {"hydrogen_is": "H on metal", "hydrogen": [{"nearest_O_Å": 2.446, "its_metals": "In at 1.80 Å (5 O), In at 2.11 Å (6 O)", "Bader_charge_e": -0.4}]}, "search": "22 relaxations at neighbouring places, 12 NEBs and 21 saddles", "ionising": "It can give electrons to the conduction band, as it becomes a hydroxyl. In r²SCAN the lowest such way found has its top 0.31 eV over the start. That is only an upper bound, and has no rate, since the band lies well over its true edge at this k-point. That way is lower than any hop that was found at this charge, so in r²SCAN it would probably ionise first.", "hops": [{"hop": "H moves among the metals", "saddles_on_the_way": 1, "H_moves_Å": [2.96], "film's_change": {"furthest_move": "O by 0.66 Å", "move_over_0.5_Å": "4 O", "bonds_broken": "2 In–O", "bonds_made": "3 In–O"}, "saddle": {"its_unstable_mode_moves_most": "H", "hydrogen": [{"nearest_O_Å": 2.355, "its_metals": "In at 1.95 Å (5 O), In at 2.19 Å (5 O), In at 2.43 Å (7 O)", "Bader_charge_e": -0.47}], "atoms_within_3.5_Å_of_the_moving_H_xyz": "H 0.00 0.00 0.00; In 1.84 -0.65 -0.03; In -1.27 1.36 -1.16; O -2.23 0.23 0.72; O 1.68 1.13 -1.25; In -0.72 0.20 2.31; O -1.34 -0.62 -1.97; In -1.76 -1.74 -0.18; O 1.42 -0.36 2.05; O -0.72 -1.96 1.68; O 0.11 2.23 2.50; O 2.24 -1.69 -1.89", "imaginary_wavenumber_cm⁻¹": 206}, "end": {"hydrogen_is": "H on metal", "hydrogen": [{"nearest_O_Å": 2.44, "its_metals": "In at 1.79 Å (5 O), In at 1.93 Å (5 O)", "Bader_charge_e": -0.46}]}, "end_over_the_start_eV": {"r²SCAN": 0.03, "HSE06": 0.04, "DD-PBE0": 0.04, "HISS": -0.01, "HSE06, relaxed": 0.04}, "barrier_eV": {"r²SCAN": 0.36, "HSE06": 0.38, "DD-PBE0": 0.38, "HISS": 0.41, "HSE06, relaxed": 0.4}, "barrier's_range_across_methods": {"eV": 0.05, "percent_of_their_mean": 14}, "zero-point_change_eV": -0.05, "rates": {"100 °C": {"prefactor_THz": 30.0, "log10_of_the_rate_per_second": {"r²SCAN": 8.6, "HSE06": 8.3, "DD-PBE0": 8.3, "HISS": 7.9, "HSE06, relaxed": 8.1}, "range_in_decades": 0.7, "H's_rate_over_D's": 1.4}, "250 °C": {"prefactor_THz": 24.0, "log10_of_the_rate_per_second": {"r²SCAN": 9.9, "HSE06": 9.7, "DD-PBE0": 9.7, "HISS": 9.4, "HSE06, relaxed": 9.5}, "range_in_decades": 0.5, "H's_rate_over_D's": 1.3}, "400 °C": {"prefactor_THz": 21.0, "log10_of_the_rate_per_second": {"r²SCAN": 10.6, "HSE06": 10.5, "DD-PBE0": 10.5, "HISS": 10.2, "HSE06, relaxed": 10.3}, "range_in_decades": 0.4, "H's_rate_over_D's": 1.3}}}, {"hop": "H moves among the metals", "saddles_on_the_way": 1, "H_moves_Å": [2.86], "film's_change": {"furthest_move": "O by 1.18 Å", "move_over_0.5_Å": "3 O", "bonds_broken": "2 In–O", "bonds_made": "3 In–O"}, "saddle": {"its_unstable_mode_moves_most": "H", "hydrogen": [{"nearest_O_Å": 2.338, "its_metals": "In at 1.97 Å (6 O), In at 1.99 Å (5 O)", "Bader_charge_e": -0.42}], "atoms_within_3.5_Å_of_the_moving_H_xyz": "H 0.00 0.00 0.00; In 0.52 -1.01 -1.61; In -0.81 1.74 -0.53; O 1.16 1.33 -1.53; O -0.51 -2.35 0.31; O -1.75 -0.77 -1.83; O -2.50 1.19 0.47; O 1.94 -0.21 2.18; In 0.89 -2.21 1.96; O -0.70 -0.69 2.96; O 0.39 3.30 0.22", "imaginary_wavenumber_cm⁻¹": 70}, "end": {"hydrogen_is": "H on metal", "hydrogen": [{"nearest_O_Å": 2.452, "its_metals": "In at 1.83 Å (4 O), In at 2.17 Å (5 O)", "Bader_charge_e": -0.45}]}, "end_over_the_start_eV": {"r²SCAN": 0.07, "HSE06": 0.13, "DD-PBE0": 0.13, "HISS": 0.17}, "barrier_eV": {"r²SCAN": 0.5, "HSE06": 0.51, "DD-PBE0": 0.51, "HISS": 0.55, "HSE06, relaxed": 0.44}, "barrier's_range_across_methods": {"eV": 0.11, "percent_of_their_mean": 21}, "zero-point_change_eV": -0.02, "rates": {"100 °C": {"prefactor_THz": 13.0, "log10_of_the_rate_per_second": {"r²SCAN": 6.3, "HSE06": 6.2, "DD-PBE0": 6.2, "HISS": 5.7, "HSE06, relaxed": 7.1}, "range_in_decades": 1.4, "H's_rate_over_D's": 1.1}, "250 °C": {"prefactor_THz": 12.0, "log10_of_the_rate_per_second": {"r²SCAN": 8.2, "HSE06": 8.2, "DD-PBE0": 8.2, "HISS": 7.8, "HSE06, relaxed": 8.8}, "range_in_decades": 1.0, "H's_rate_over_D's": 1.1}, "400 °C": {"prefactor_THz": 11.0, "log10_of_the_rate_per_second": {"r²SCAN": 9.3, "HSE06": 9.2, "DD-PBE0": 9.2, "HISS": 8.9, "HSE06, relaxed": 9.7}, "range_in_decades": 0.8, "H's_rate_over_D's": 1.1}}, "notes": ["At the end, relaxing in HSE06 led to another structure, with a move of 0.6 Å, so that has no value."]}]}], "note_on_the_runs": "A run of rough relaxations has up to four, with the time of all and the steps of the longest.", "run_times": ["rough r²SCAN relaxations of a search, in our DFT code, 11 runs (151 atoms): 352 to 2,214 s each on 4 vCPUs (AMD EPYC, Intel Xeon).", "rough r²SCAN bands, with their saddles and descents, in our DFT code, 41 runs (151 atoms): 456 to 4,855 s each on 4 vCPUs (AMD EPYC, Intel Xeon).", "r²SCAN saddle search and single point, in our DFT code, 6 runs (151 atoms): 237 to 795 s each on 8 vCPUs (AMD EPYC, Intel Xeon).", "single points in HSE06, DD-PBE0, HISS, with the search for lower states, in our DFT code, 10 runs (151 atoms): 43 to 54 s each on one H100.", "HSE06 saddle search and single point, in our DFT code, 5 runs (151 atoms): 30 to 53 s each on one H100.", "r²SCAN relaxation and single point, in our DFT code, 5 runs (151 atoms): 196 to 296 s each on 8 vCPUs (AMD EPYC, Intel Xeon).", "HSE06 relaxation and single point, in our DFT code, 5 runs (151 atoms): 22 to 29 s each on one H100.", "the whole cell's rough r²SCAN force constants, by finite differences, in our DFT code, 7 runs (151 atoms): 143 to 195 s each on one H100."]}